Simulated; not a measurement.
{"formula": "KCu3S2", "space_group": "C2/m", "property": "the gap in a hybrid made for molecules, with unscreened exchange at long range", "method": {"name": "a long-range corrected hybrid, starting from the crystal as relaxed in r²SCAN", "program": "dft", "settings": {"hybrid": "LC-wPBE"}, "run_in": "LC-ωPBE", "as_run": ["The DFT code calculated the crystal as relaxed in r²SCAN, with no atom moved, in LC-ωPBE, which has no exact exchange at short range and 100% at long range, on PBE."], "in_general": "CAM-B3LYP (Yanai et al., 2004) and LC-ωPBE (Vydrov and Scuseria, 2006) lack a crystal's screening. Spin–orbit coupling and zero-point motion are left out. Allowing for those, in our tests CAM-B3LYP's gaps were 1 to 3 eV too wide in semiconductors and main-group oxides, and LC-ωPBE's 4 to 5, reaching 5 and 7 with partly filled d shells. CAM-B3LYP was within about 1 eV in alkali halides and alkaline-earth fluorides. The DFT code gives the levels and the moments. Our own scripts find the band edges, taking levels between the k-mesh's points from a like hybrid of shorter range."}, "notes": ["The DFT code calculated the crystal as relaxed in r²SCAN, with no atom moved, in LC-ωPBE, which has no exact exchange at short range and 100% at long range, on PBE."], "values": {"band_gap_by_LC-ωPBE_in_eV": 6.34}, "structure": {"cell": {"a": 14.52, "b": 3.869, "c": 8.246, "beta": 113.04}, "sites": [["K", "4i", 0.1338, 0, 0.0434], ["Cu", "4i", 0.0649, 0, 0.4115], ["Cu", "4i", 0.31, 0, 0.5799], ["Cu", "4i", 0.4061, 0, 0.3614], ["S", "4i", 0.1935, 0, 0.691], ["S", "4i", 0.4774, 0, 0.7589]], "relaxed_in": "r²SCAN", "starting_structure": "a measured one from the Crystallography Open Database"}, "notes_on_the_results": {"notes": ["Band gap (LC-ωPBE): 6.34 eV, indirect, from the zone-boundary point k = (1, 0, −0.5) to Γ. The least direct gap is 6.41 eV, at Γ. r²SCAN's own gap is 0.77 eV, and its least direct gap is 0.85 eV. Here k is in the reciprocal axes of the conventional cell."]}, "run_times": {"this_calculation": ["LC-ωPBE single point (12 atoms, 80 k-points): 2.1 min on 16 vCPUs (Intel Xeon).", "The DFT code, double-range-separated hybrid single point with band energies (12 atoms, 80 k-points, bands at 3 k-points): 2.8 min on 16 vCPUs (Intel Xeon).", "Together these used 78 vCPU-minutes."]}}